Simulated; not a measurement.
{"step": "Ir(C2H4)2(Cp)* + H* → Ir(C2H4)2* + CpH*", "abbreviations": {"CpH": "cyclopentadiene, C5H6", "Cp": "cyclopentadienyl, C5H5"}, "face": "Ir(211)", "about": "Part of a network of reactions for the thermal atomic layer deposition of Ir on itself. The slab was cut from the crystal at rev-vdW-DF2's lattice (a = 3.859 Å), and is 8.5 Å thick, with its lowest 50% of atoms held. It has (111) terraces three atoms wide, between (100) steps. In rev-vdW-DF2's tests of this slab with Cl, CO and an adatom, a finer k-mesh than the energies' moved an energy of adsorption by up to 0.008 eV (0.4%), a wider cell (where the site was the same) by 0.009 eV (0.5%), and more held layers by 0.02 eV (1.2%), where the percentages are of those energies' mean size.", "method": "Plane-wave PAW DFT in our DFT code. rev-vdW-DF2 made the structures and vibrations, from starts that learned potentials proposed, and r²SCAN+rVV10, optB88-vdW and RPBE are single points on those structures. optB88-vdW is close kin to rev-vdW-DF2, so their agreement shows little, and RPBE has no dispersion, so it binds large fragments too weakly. A star marks what is adsorbed. Each fragment is alone in its cell on a clean face, where a film that grows is crowded and rough. Energies are electronic, with no zero-point energy unless they say so. The slab is Ir120, with its lowest 60 atoms held, in a cell of 1.82 nm² by 25 Å, with a dipole correction. Its k-mesh is 2×2 shifted for structures and 2×2 shifted for energies, which are extrapolated from a Gaussian smearing of 0.2 eV. Each energy had a search for lower electronic states. rev-vdW-DF2's also tested for a magnet, and the other methods have spin only where it found one. Wavenumbers are with the slab held still, so by the reduced mass the stretch of a bond to one of its atoms is too low, by up to about half where that atom is much the lighter. Reactants and products are each at their lowest found, and apart, from runs that aren't among those timed here. For a metal complex that any cycle doses, a whole silane, H2, O2, O3 and N2O, that is only among the forms in which it lands from the gas. Atoms count as bonded within 1.22 times the sum of their covalent radii plus 0.1 Å, and hollows of different stacking aren't told apart.", "search": "The learned potential PET-MAD began 64 scans, and refined the lowest. Another learned potential climbed from 32 copies of the lowest tops. A second search began from a low pose of Ir(C2H4)2(Cp)* that DFT had relaxed. DFT tried 4 of the lowest paths, and a lower one may exist. Moves between sites and conformers are taken to be faster than the step. One calculator jumped between all these structures, which is the likely cause of any warning on its trajectory's energy.", "known_errors": ["Against 15 barriers of small molecules on Ru, Rh, Ir and NiAl, derived from measurements (three are those of functionals that match molecular beams, one of them RPBE), the mean absolute error was 0.41 eV (46% of the mean size) in rev-vdW-DF2, 0.50 (55%) in r²SCAN+rVV10, 0.35 (39%) in optB88-vdW and 0.16 (18%) in RPBE. On average rev-vdW-DF2 put the 7 from the gas 0.56 eV (77%) too low, the 5 splittings on the surface 0.29 eV (31%) too low and the 3 recombinations 0.28 eV (22%) too high. In rev-vdW-DF2, 29 differences between them of over 0.2 eV (0.87 on average) were 58% off, and 86% had the right sign. So rev-vdW-DF2 missed our pass mark (0.2 eV and 25%, with differences under 50% off and 85% right in sign). RPBE met it. Trends between faces are barely tested. No measured case had a halogen, a precursor or a large ligand, or was on Mo or a silicide.", "In all 26 whole reactions that were checked against tabulated enthalpies (of metal halides, carbonyls and RuO₄), all four methods put the way from the gaseous precursor to the film too far uphill, by a mean 1.6 to 1.9 eV a molecule (47% to 57% of the mean size). Their spread doesn't show this error, and how it's shared among the steps is unknown.", "A random 162 steps were searched again on PET-MAD alone, about three times as hard and from another seed. In rev-vdW-DF2 its top was over 0.1 eV lower (about 14% of a typical barrier) in 24, and that much higher in 11. Only 10 of the lower ones were converged saddles that lead to the products, and those were at most 0.5 eV lower.", "As a test of the program alone, VASP made r²SCAN+rVV10 single points on the same structures for 1099 steps of smaller fragments without spin. Its barriers differed from our DFT code's by a mean 0.004 eV (0.6% of their mean size), and by at most 0.03."], "outcome": "On the lowest proposed path DFT couldn't converge this step's saddle, so the barrier is only an estimate, which may be too high or too low. The top is no stationary point: DFT relaxed it with its reacting coordinates held where PET-MAD's path was highest, and with springs on any other bond within the adsorbate that was about to part. Its distances from the slab were held too, as a first relaxation slid away from that point or was otherwise unsound. ", "reaction_energy_eV": {"rev-vdW-DF2": -0.52, "r²SCAN+rVV10": -0.47, "optB88-vdW": -0.59, "RPBE": -0.88, "range": "0.41 eV, 67% of their mean size (0.12 eV without RPBE)", "signs": "agree"}, "in_rev-vdW-DF2": {"apart": {"Ir(C2H4)2(Cp)*": "Ir to 5 Ir; C to 1 Ir (×6); H to 1 Ir", "H*": "H to 2 Ir", "Ir(C2H4)2*": "Ir to 5 Ir; C to 2 Ir; H to 1 Ir", "CpH*": "C to 1 Ir (×4)"}, "at_the_top": {"bonds_to_the_slab_Å": {"Ir1–Ir(s)": [2.46, 2.66, 2.74, 2.9], "C2–Ir(s)": [2.15, 2.28], "H3–Ir(s)": [1.83], "C11–Ir(s)": [2.12], "C14–Ir(s)": [2.22], "C22–Ir(s)": [2.14]}, "own_bonds_Å": {"C2–H3": 1.2, "Ir1–C5": 2.09, "C2–C5": 1.5, "Ir1–C8": 2.08, "C8–C11": 1.52, "C14–C16": 1.48, "C16–C18": 1.35, "C18–C20": 1.5, "C14–C22": 1.45, "C20–C22": 1.52}, "bader_charge_e": -0.21, "bader_charges_e": {"Ir1": 0.24, "C2": -0.22, "C5": -0.12, "C8": -0.11, "C11": -0.14, "C14": -0.15, "C16": -0.03, "C18": -0.03, "C20": 0.05, "C22": -0.09}, "work_function_eV": {"clean": 5.53, "with_it": 4.62}, "d_band_centre_of_the_bonded_atoms_when_clean_eV": -2.06, "largest_move_of_a_slab_atom_Å": 0.16, "wavenumbers_cm-1": "47i 17 41 70 92 102 122 136 155 178 220 249 259 281 283 378 413 434 511 520 529 578 588 675 684 706 716 776 820 863 876 877 907 913 939 942 955 980 992 1003 1010 1030 1046 1080 1085 1088 1162 1189 1200 1214 1281 1335 1350 1351 1355 1378 1460 1542 1963 2733 2839 2873 2885 2916 2935 2950 2960 2985 3074 3104 3115 3126"}}, "notes": ["Whatever has over nine atoms other than H is in a wider cell than the rest. Each energy is taken against its own cell's clean slab."], "doubts": ["Some of these results are doubtful; see the notes after them."], "notes_on_the_results": {"doubts": ["Ir(C2H4)2(Cp)* has a ring that lies on the slab, and holds its Ir by only one carbon, so it's well on the way to splitting."]}, "run_times": ["a search for a fragment's poses with the learned potential PET-MAD (143 atoms): 3,011 s on 16 vCPUs (Intel Xeon).", "a search for a step's saddles with the learned potential PET-MAD, 2 runs (144 atoms): 6,894 to 10,274 s each on 16 vCPUs (AMD EPYC, Intel Xeon).", "rev-vdW-DF2 search for a saddle and its ends in our DFT code, with the learned potential PET-MAD choosing the steps, 2 runs (144 atoms): 15,687 to 18,314 s each on 16 vCPUs (AMD EPYC, Intel Xeon).", "rev-vdW-DF2 relaxation of a slab in our DFT code (120 atoms): 117 s on 16 vCPUs (AMD EPYC).", "rev-vdW-DF2 single point on a slab in our DFT code, with a search for lower electronic states, 3 runs (120 to 144 atoms): 74 to 1,102 s each on 16 vCPUs (AMD EPYC, Intel Xeon).", "r²SCAN+rVV10 single point on a slab in our DFT code, with a search for lower electronic states, 2 runs (120 to 144 atoms): 294 to 295 s each on 16 vCPUs (AMD EPYC).", "optB88-vdW single point on a slab in our DFT code, with a search for lower electronic states, 2 runs (120 to 144 atoms): 106 to 124 s each on 16 vCPUs (AMD EPYC).", "RPBE single point on a slab in our DFT code, with a search for lower electronic states, 2 runs (120 to 144 atoms): 81 to 273 s each on 16 vCPUs (AMD EPYC, Intel Xeon).", "searches for saddles and their ends with a learned potential, and not DFT (144 atoms): 60 s on one shared H100.", "rev-vdW-DF2 relaxation of a held top in our DFT code, with the learned potential PET-MAD choosing the steps, 2 runs (144 atoms): 464 to 652 s each on 16 vCPUs (Intel Xeon).", "rev-vdW-DF2 force constants of an adsorbate by finite differences in our DFT code, 4 runs (144 atoms): 1,499 to 2,599 s each on 16 vCPUs (AMD EPYC, Intel Xeon)."]}